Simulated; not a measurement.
{"formula": "ZnInCrS4", "space_group": "Imma", "property": "surface energy and band edges", "of": {"face": "(0 1 1)", "termination": "half a plane of In, with Zn at 0.76 Å beneath it as cut"}, "method": {"name": "r²SCAN on a slab, with HSE06 for the band edges that are marked so", "program": "dft"}, "notes": ["The cut leaves half of one plane on each side, and a face that ends in a whole plane can have very different values.", "The cut breaks 6.5 In–S (2.57 to 2.61 Å) and 4.3 Zn–S (2.39 Å) bonds per nm², for the two new faces together.", "The slab is bare and stoichiometric. A learned potential (PET-OMat) chose its cut and starting positions, from which r²SCAN relaxed it, with its middle held.", "The remaining notes are on the crystal's structure and ground state.", "r²SCAN can choose the wrong magnetic order, or give one to a crystal that really has none."], "caution": "Some of these results are doubtful; see the notes after them.", "structure": {"cell": {"a": 7.253, "b": 7.317, "c": 10.391}, "sites": [["Zn", "4e", 0, 0.25, 0.6232], ["In", "4a", 0, 0, 0], ["Cr", "4c", 0.25, 0.25, 0.25], ["S", "8h", 0, 0.0231, 0.2511], ["S", "8i", 0.2478, 0.25, 0.0164]], "relaxed_in": "r²SCAN", "starting_structure": "a calculated one from the Alexandria database", "slab": {"atoms": 84, "thickness_A": 17.9, "surface_cell": {"a": 7.25, "b": 12.71, "gamma": 90.0}}}, "values": {"surface_energy_J_per_m2": null, "ionisation_energy_eV": null, "electron_affinity_eV": null}, "ground_state": {"method": "r²SCAN", "program": "dft", "energy_above_hull_meV_per_atom": 28, "magnetic_order": "antiferromagnetic"}, "notes_on_the_results": {"notes": ["The slab, or the cell that it's set against, may not have kept the crystal's state of spins and orbitals, since the slab has under a quarter of that cell's gap. So its figures are unreliable, and none is given as a value.", "The remaining notes are on the crystal's structure and ground state.", "Without a U, the gap in r²SCAN of a compound with moments on an open d shell can be several times too narrow."], "on_the_method": {"known_error": "None applies, since it gives no value."}}, "run_times": {"this_property": ["The learned potential PET-OMat, first guess at the structure, which DFT may not use (28 atoms): 6 s on 4 vCPUs (AMD EPYC).", "The learned potential PET-OMat, screening and relaxations of candidate slabs, 4 runs: from 56 s (at most 96 atoms, 1 face) to 3.2 min (at most 200 atoms, 5 faces) on 16 vCPUs, summing to 7.8 min.", "r²SCAN relaxation in a fixed cell, 7 runs (spin-polarised, cell with vacuum): from 83 s (56 atoms, 6 k-points, 7 steps) to 11 min (168 atoms, 4 k-points, 5 steps) on 16 vCPUs (Intel Xeon), summing to 30 min.", "r²SCAN single point, 14 runs (spin-polarised): from 12 s (28 atoms, 30 k-points) to 7.7 min (84 atoms, 40 k-points, cell with vacuum) on 16 vCPUs (Intel Xeon), summing to 44 min.", "r²SCAN single point (28 atoms, 20 k-points, spin-polarised): 34 s on 4 vCPUs (Intel Xeon).", "r²SCAN single point with band energies, 2 runs (bands at 14 k-points, spin-polarised, cell with vacuum): 6.5 min (84 atoms, 4 k-points) and 25 min (168 atoms, 6 k-points) on 16 vCPUs (Intel Xeon).", "r²SCAN single point with band energies (28 atoms, 18 k-points, bands at 1 k-point, spin-polarised): 28 s on 4 vCPUs (Intel Xeon).", "HSE06 single point with band energies (28 atoms, 18 k-points, bands at 2 k-points, spin-polarised): 72 s on 16 vCPUs (Intel Xeon).", "HSE06 single point with band energies (28 atoms, 18 k-points, bands at 1 k-point, spin-polarised): 66 s on 16 vCPUs (AMD EPYC).", "HSE06 single point (112 atoms, 4 k-points, spin-polarised, cell with vacuum): 23 min on 32 vCPUs (Intel Xeon).", "HSE06 single point, 2 runs (56 atoms, spin-polarised, cell with vacuum): 7.2 min (4 k-points) and 17 min (6 k-points) on 16 vCPUs (Intel Xeon).", "Together these used 49 vCPU-hours.", "These runs were for 4 cuts of its faces together."]}}